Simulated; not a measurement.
{"formula": "InAl3P4", "space_group": "P-43m", "property": "a dopant's or impurity's charge states, levels and formation energy", "of": {"defect": "Br on P's site"}, "series": ["Guests on P's site in InAl3P4 (P-43m)", "Br on P's site in different crystals"], "results": {"r²SCAN": {"method": {"name": "r²SCAN supercell at one k-point, searched from several starting structures in PBEsol, corrected for its size, and set against HSE06's band edges, with the energies of the states that are stable or nearly so from a larger supercell of 96 atoms", "program": "VASP 6.6.1 for the supercells and the alignment of the band edges, and our DFT code for the host's permittivities, gap in HSE06 and competing phases, with our own scripts for the search, the relaxations and the size correction", "known_error": "As it's run here, against 16 measured levels of s and p elements on a site (12 in Si or Ge), this method was 0.09 eV off on average, or 7% of the gap (34% at worst), where guessing mid-gap is 31% off. That passed our mark. It gave no value for 2 more. The tests of the method as it's run here weren't blind: the calculation, and our rules for which values count, were refined after results on those cases had been seen, though nothing was fitted to them. Formation energies were checked only for 8 interstitial 3d metals in Si, and were 0.43 eV (16%) from measured ones on average, and mostly too low.", "formation_energies": "They are VASP's, all lowered by 0.01 eV, which is our DFT code's difference from it on single points at a charge of +2, each with its own elements. That is because VASP's PAW files here are lighter."}, "values": {"host_band_gap_in_HSE06_eV": 2.4, "stable_charges": [2, 0], "further_charges_may_be_stable": true, "transition_levels": [{"charges": "+2/0", "above_valence_band_eV": 1.98, "below_conduction_band_eV": 0.43}], "formation_energy_with_fermi_level_at_valence_band_top_eV": {"+2": -0.43, "+1": 1.57, "0": 3.52}, "formation_energy_with_fermi_level_in_mid_gap_eV": 1.97, "growth_for_these_energies": {"favours_the_defect": "most", "chemical_potentials_from_elements_at_0_K_eV": {"Br": -1.55, "P": -0.76}, "in_equilibrium_with": ["the phases into which the crystal would decompose, in its place", "elemental In", "solid InP from the Materials Project", "solid AlP from the Materials Project", "solid InAlBr₄ from the Materials Project"]}}, "bader_charges": {"method": "Bader's partition of r²SCAN's density in our DFT code, on VASP's structures and spins, in units of e. They are usually much smaller than formal charges.", "by_the_cell's_charge": {"+2": {"guest": -0.82, "atom_that_it_replaces": -1.89, "nearest_neighbours": [{"element": "In", "count": 1, "mean_charge": 0.99, "in_the_perfect_crystal": 0.95}, {"element": "Al", "count": 3, "mean_charge": 2.19, "in_the_perfect_crystal": 2.2}]}, "0": {"guest": -0.88, "atom_that_it_replaces": -1.89, "nearest_neighbours": [{"element": "In", "count": 1, "mean_charge": 0.59, "in_the_perfect_crystal": 0.95}, {"element": "Al", "count": 2, "mean_charge": 2.21, "in_the_perfect_crystal": 2.2}]}}}, "second_code": {"method": "Our DFT code repeated the stable states in r²SCAN as single points on VASP's structures and spins, with its own PAW files and its own energies of the elements. It then searched each for a lower electronic state, with the spin free and the atoms held. The structures, the band edges, any change in a larger supercell and any hydrogen-like estimate are taken from the first calculation, so those aren't checked.", "levels_above_valence_band": {"(+2/0)": {"VASP_eV": 1.98, "dft_eV": 1.98, "difference_as_percent_of_the_gap": 0.0}}, "formation_energy_from_the_elements_in_mid_gap": {"VASP_eV": 1.18, "dft_eV": 1.18, "difference_as_percent": -0.4}, "search_by_charge": {"+2": "It found no state more than 0.05 eV lower.", "0": "It found no state more than 0.05 eV lower."}}}, "HSE06": {"method": {"name": "HSE06 supercell at one k-point, with the atoms relaxed from where r²SCAN left them after a search in PBEsol, and corrected for its size, with r²SCAN's changes of energy in a larger supercell of 96 atoms", "program": "Our DFT code, after the semilocal runs in VASP 6.6.1, with our own scripts for the search, the relaxations and the size correction", "known_error": "As it's run here, against 18 measured levels of s and p elements on a site (13 in Si or Ge), this method was 0.08 eV off on average, or 9% of the gap (36% at worst), and mostly too high, where guessing mid-gap is 32% off. That passed our mark. The tests of the method as it's run here weren't blind: the calculation, and our rules for which values count, were refined after results on those cases had been seen, though nothing was fitted to them."}, "values": {"host_band_gap_eV": 2.4, "stable_charges": [2, 1, 0], "further_charges_may_be_stable": true, "transition_levels": [{"charges": "+2/+1", "above_valence_band_eV": 1.91, "below_conduction_band_eV": 0.49, "doubt": "One of its states may have a widely spread carrier, so it is less sure"}, {"charges": "+1/0", "above_valence_band_eV": 1.99, "below_conduction_band_eV": 0.42, "doubt": "One of its states may have a widely spread carrier, so it is less sure"}]}}, "DD-RSH-CAM": {"method": {"name": "DD-RSH-CAM supercell at one k-point, with the atoms relaxed from where r²SCAN left them after a search in PBEsol, and corrected for its size, with r²SCAN's changes of energy in a larger supercell of 96 atoms", "program": "Our DFT code, after the semilocal runs in VASP 6.6.1, with our own scripts for the search, the relaxations and the size correction", "known_error": "As it's run here, against 16 measured levels of s and p elements on a site (13 in Si or Ge), this method was 0.10 eV off on average, or 10% of the gap (42% at worst), and mostly too high, where guessing mid-gap is 31% off. That passed our mark. It gave no value for 2 more. The tests of the method as it's run here weren't blind: the calculation, and our rules for which values count, were refined after results on those cases had been seen, though nothing was fitted to them."}, "values": {"stable_charges": null, "transition_levels": null}}}, "agreement": "The functionals r²SCAN and HSE06 agree that this defect can turn positive (a donor level), but not on its charges: in r²SCAN it is stable at a charge of +2 and 0; in HSE06 at +2, +1 and 0. A level counts here however deep it is, and needn't dope the crystal. Further charges may be stable in each. The defect has no settled list of charges in DD-RSH-CAM. No level has a value in two of them. Levels that aren't settled in DD-RSH-CAM are left out of this comparison, and may differ more. These results aren't independent: the hybrids start from r²SCAN's structures and spins, or from each other's, and try no other charge, and r²SCAN takes HSE06's band edges.", "formation_energy_from_the_elements_in_mid_gap": {"about": "The guest comes from its element at 0 K, and any atom that it replaces returns to its own, so no compound limits their chemical potentials. The Fermi level is in the middle of HSE06's gap, and each method has its own lowest charge there. The elements have r²SCAN's structures and magnetic orders in each method, but for weak moments and moves worth under 0.05 eV, and any change that r²SCAN found in a larger supercell is added in each. Unless it's noted otherwise, the r²SCAN and rev-vdW-DF2 values are VASP's, shifted by our DFT code's difference from it on single points in r²SCAN. The HSE06 value comes from the same code and supercells as its levels, with no dispersion forces. The rev-vdW-DF2 value comes from single points in VASP on r²SCAN's structures and spins, at each charge within 0.5 eV of the lowest in r²SCAN. HSE06's and rev-vdW-DF2's formation energies haven't been checked against measurements.", "r²SCAN": {"program": "VASP, shifted towards our DFT code", "charge": 2, "energy_eV": 1.18}, "HSE06": {"program": "our DFT code", "charge": 2, "energy_eV": 1.19, "by_charge_with_fermi_level_at_valence_band_top_eV": {"+2": -1.21, "+1": 0.7, "0": 2.69}}, "rev-vdW-DF2": {"program": "VASP, shifted towards our DFT code", "charge": 2, "energy_eV": 1.22}, "agreement": {"on_the_sign": "they agree", "spread_eV": 0.04, "spread_as_percent_of_the_mean_size": 3}}, "explaining_quantities": {"about": "These are for the first supercell, and the charges that came out stable, except those whose energy is only an estimate. Each functional relaxes from the last one's structure, and stops once it's predicted to gain under 8 meV more (16 in r²SCAN, after its first step), so distances may be a few hundredths of an Å off its own minimum, or still the last one's. One k-point can split bonds that should be equal, by as much as 6% for a soft centre in a narrow gap, and so a splitting of that size doesn't show a real distortion. A guest's move off its site may be false too. Orbitals are Kohn–Sham ones at the supercell's one k-point, which misses the band edges, and count from that functional's own valence-band top with no correction for the cell's charge, so they aren't transition levels. The nearest atoms needn't all be bonded.", "host_band_edges_on_r²SCAN's_structure_with_the_mean_potentials_aligned": {"r²SCAN": {"valence_band_top_eV": 0.0, "conduction_band_bottom_eV": 2.06}, "HSE06": {"valence_band_top_eV": -0.28, "conduction_band_bottom_eV": 2.12}}, "host_static_permittivity_in_r²SCAN_principal_values": [10.2, 10.2, 10.2], "r²SCAN": {"moments_and_shares": "within VASP's atomic spheres", "nearest_atoms_of_the_replaced_atom_Å": {"Al": [2.38, 2.38, 2.38], "In": [2.52]}, "by_charge": {"+2": {"nearest_atoms_Å": {"Al": [2.7, 2.71, 2.72], "In": [2.89]}, "guest_off_its_site_Å": 0.01, "largest_move_of_a_host_atom_Å": 0.38, "the_cell's_moment_μB": 0, "highest_filled_orbital": {"eV": -0.57, "percent_on_the_guest": 0}, "lowest_empty_orbital": {"eV": 2.08, "percent_on_the_guest": 7}}, "0": {"nearest_atoms_Å": {"Al": [2.44, 2.45, 3.19], "In": [2.93]}, "guest_off_its_site_Å": 0.94, "largest_move_of_a_host_atom_Å": 0.76, "the_cell's_moment_μB": 0, "highest_filled_orbital": {"eV": 0.64, "percent_on_the_guest": 14}, "lowest_empty_orbital": {"eV": 2.41, "percent_on_the_guest": 4}}}}, "HSE06": {"moments_and_shares": "Hirshfeld's and Voronoi's, in our DFT code", "nearest_atoms_of_the_replaced_atom_Å": {"Al": [2.38, 2.38, 2.38], "In": [2.52]}, "by_charge": {"+2": {"nearest_atoms_Å": {"Al": [2.7, 2.71, 2.71], "In": [2.9]}, "guest_off_its_site_Å": 0.01, "largest_move_of_a_host_atom_Å": 0.37, "the_cell's_moment_μB": 0, "highest_filled_orbital": {"eV": -0.61, "percent_on_the_guest": 0}, "lowest_empty_orbital": {"eV": 2.47, "percent_on_the_guest": 4}}, "+1": {"nearest_atoms_Å": {"Al": [2.65, 2.78, 2.78], "In": [2.93]}, "guest_off_its_site_Å": 0.0, "largest_move_of_a_host_atom_Å": 0.41, "the_cell's_moment_μB": 1, "moment_on_the_guest_μB": 0.03, "highest_filled_orbital": {"eV": 2.11, "percent_on_the_guest": 4}, "lowest_empty_orbital": {"eV": 2.55, "percent_on_the_guest": 4}}, "0": {"nearest_atoms_Å": {"Al": [2.44, 2.45, 3.2], "In": [2.94]}, "guest_off_its_site_Å": 0.94, "largest_move_of_a_host_atom_Å": 0.78, "the_cell's_moment_μB": 0, "highest_filled_orbital": {"eV": 0.61, "percent_on_the_guest": 9}, "lowest_empty_orbital": {"eV": 2.78, "percent_on_the_guest": 2}}}}, "DD-RSH-CAM": {"moments_and_shares": "Hirshfeld's and Voronoi's, in our DFT code", "nearest_atoms_of_the_replaced_atom_Å": {"Al": [2.38, 2.38, 2.38], "In": [2.52]}, "by_charge": {"+2": {"is_settled": false, "nearest_atoms_Å": {"Al": [2.7, 2.7, 2.71], "In": [2.89]}, "guest_off_its_site_Å": 0.01, "largest_move_of_a_host_atom_Å": 0.36, "the_cell's_moment_μB": 0, "highest_filled_orbital": {"eV": -0.61, "percent_on_the_guest": 0}, "lowest_empty_orbital": {"eV": 2.63, "percent_on_the_guest": 4}}, "+1": {"is_settled": false, "nearest_atoms_Å": {"Al": [2.65, 2.78, 2.78], "In": [2.91]}, "guest_off_its_site_Å": 0.0, "largest_move_of_a_host_atom_Å": 0.4, "the_cell's_moment_μB": 1, "moment_on_the_guest_μB": 0.03, "highest_filled_orbital": {"eV": 2.06, "percent_on_the_guest": 4}, "lowest_empty_orbital": {"eV": 2.71, "percent_on_the_guest": 3}}, "0": {"is_settled": false, "nearest_atoms_Å": {"Al": [2.44, 2.45, 3.2], "In": [2.93]}, "guest_off_its_site_Å": 0.94, "largest_move_of_a_host_atom_Å": 0.77, "the_cell's_moment_μB": 0, "highest_filled_orbital": {"eV": 0.64, "percent_on_the_guest": 9}, "lowest_empty_orbital": {"eV": 2.94, "percent_on_the_guest": 2}}}}}, "structure": {"host": {"relaxed_in": "r²SCAN", "relaxed_by": "our DFT code", "cell": {"a": 5.579}, "sites": [["In", "1a", 0, 0, 0], ["Al", "3c", 0, 0.5, 0.5], ["P", "4e", 0.261, 0.261, 0.261]], "starting_structure": "an ordered model of a disordered alloy, made by putting other elements into a structure from the Materials Project or the Crystallography Open Database and relaxing it with the learned potential PET-OMat"}, "defect_in_r²SCAN": {"supercell_vectors_Å": [[-5.579, -5.579, 5.579], [-5.579, 5.579, 5.579], [-5.579, 0.0, -11.159]], "the_16_nearest_atoms_from_the_guest_by_charge_Å": {"+2": [["Al", 1.53, -1.63, 1.52], ["Al", 1.53, 1.53, -1.64], ["Al", -1.65, 1.53, 1.53], ["In", -1.67, -1.67, -1.67], ["P", 0.02, 2.67, 2.68], ["P", 2.68, 2.68, 0.02], ["P", 2.69, 0.02, 2.68], ["P", 2.7, -0.02, -2.92], ["P", -0.02, 2.7, -2.93], ["P", -0.01, -2.93, 2.7], ["P", 2.7, -2.93, -0.02], ["P", -2.93, -0.02, 2.7], ["P", -2.93, 2.7, -0.02], ["P", 0.04, -2.93, -2.93], ["P", -2.93, -2.92, 0.04], ["P", -2.93, 0.04, -2.92]], "0": [["Al", 1.65, 0.83, -1.6], ["Al", -1.59, 0.81, 1.67], ["In", -0.86, -2.68, -0.85], ["Al", 1.21, -2.69, 1.22], ["P", 2.85, 1.89, 0.11], ["P", 0.11, 1.87, 2.88], ["P", -2.91, 1.91, 0.11], ["P", 0.09, 1.9, -2.93], ["In", -1.35, 3.25, -1.35], ["P", -2.58, -1.04, -2.57], ["P", 2.59, -1.0, 2.6], ["Al", 1.44, 3.27, 1.47], ["P", 2.68, -0.94, -2.75], ["P", -2.71, -0.95, 2.75], ["Al", -4.07, 0.39, -1.35], ["Al", -1.39, 0.38, -4.08]]}}}, "notes": {"on all the methods": ["Charges from +2 to 0 were calculated, in a supercell of 48 atoms whose images lie 9.7 Å apart. There, at one mean-value k-point, away from Γ, VASP relaxed 36 defect structures with PBEsol, and then, with r²SCAN, the best at each charge that the defect held. A relaxation stops, often at its first step in the second functional, once it is predicted to gain under 4 meV more in the first or 8 meV in the second (16 after its first step), and that gain is counted. One that runs out of steps may have up to 50 meV left. The size correction (after Kumagai and Oba) uses a static permittivity of 10.2. Of the structures in PBEsol, 20 began from random distortions, at charges of +2, +1 and 0. Where PBEsol left other forms near the best there, the lowest few were relaxed in r²SCAN too. Last, three in PBEsol began from the best structure of a nearby charge. That stage found no clearly lower state that is counted. Since the first supercell's size can decide between close structures, one more of them, at a charge of 0, was relaxed in r²SCAN in a larger one too. No clearly lower state came of that.", "Every value leaves out spin–orbit coupling, which in r²SCAN narrows the host's gap by 0.04 eV (2%).", "The host was relaxed with its symmetry kept. On a coarser k-mesh that both codes took, VASP's gap with the supercell's PAW files differs from our DFT code's in HSE06 by +0.001 eV (+0.1%), and in DD-RSH-CAM by +0.004 eV (+0.1%).", "DD-RSH-CAM's share of exact exchange comes from the electronic permittivity in r²SCAN, and wasn't made self-consistent. Fitted to the screening in the random-phase approximation on r²SCAN's bands, its inverse range is 1.23 Å⁻¹.", "The search can still miss a lower structure. In 91 settled defects of a random sample, twelve further random starting structures at each charge that they held lowered the least energy at some Fermi level by over 0.1 eV in 11, in r²SCAN's first supercell. The median of those falls was 0.4 eV (17% of the gap), and the largest 1.9 eV. Counting unstable charges too, 27 of 424 states fell by over 0.1 eV. This record's values include no such further random structures.", "To scale any error here, 0.1 eV is 4.2% of this crystal's gap in HSE06. The tests and other runs of ours that the methods' notes cite mostly used earlier builds of the programs."], "on r²SCAN": ["Aligned by the mean electrostatic potential, HSE06's valence-band top lies 0.28 eV below r²SCAN's, and its conduction-band bottom 0.06 eV above r²SCAN's, whose gap is 2.06 eV with the supercell's settings. Unless it is said below, a deep level stays put while those edges move, so its depth changes by that edge's shift.", "With r²SCAN, VASP also relaxed the states that are stable or nearly so in a larger supercell, of 96 atoms whose images lie 13.7 Å apart, and corrected them likewise. That changed their energies by −0.01 eV at +2, +0.01 eV at +1 and +0.10 eV at 0. The results include those changes, while the structures and the relaxation that follows a capture are the first cell's. Any other charge takes the change of the nearest one that was repeated. Counting from the valence-band top, the first cell alone gave (+2/0) at 1.92 eV.", "The level (+2/0) takes more than one electron at once, but there the charge +1 lies 0.02 eV higher, so near that a negative U isn't shown.", "At a charge of +2, it has 3 Al at 2.71 Å and 1 In at 2.89 Å, where P had 3 Al at 2.38 Å and 1 In at 2.52 Å. At a charge of 0, it has 2 Al at 2.45 Å and 1 In at 2.93 Å, where P had 3 Al at 2.38 Å and 1 In at 2.52 Å (of which 1 Al is now 3.19 Å away), and lies 0.9 Å off the site, and one In atom has moved 0.8 Å off its site.", "These energies put the crystal 12 meV per atom above its competing phases of other formulas, which is within the functional's error, so it is taken as level with them, which narrows the chemical potentials' range or fixes them.", "The following capture's numbers are only for information, and aren't settled, since a carrier has a wide orbital, which so small a cell confines. At a charge of 0 the defect can capture a hole from the valence-band top, which frees 1.95 eV. The atoms then move, by 14.9 amu^½ Å in mass-weighted distance. Any error in HSE06's gap passes into these energies. This capture is at the level (+1/0), 1.95 eV above the valence-band top and 0.45 eV below the conduction-band bottom. That isn't among the levels above, since the state at a charge of +1 misses being stable by 0.02 eV where it comes nearest. In that state, with one unpaired electron and 39% of the atoms' spin on one In and three Al, it has 3 Al at 2.65 to 2.78 Å and 1 In at 2.93 Å, where P had 3 Al at 2.38 Å and 1 In at 2.52 Å.", "No run was made at a negative charge, since the search stops where PBEsol shows no level of the defect's own for more electrons, so such a state isn't ruled out.", "Br₂ is taken as no richer than at 1000 K and 1 bar, and all else is at 0 K. With the Fermi level less than 0.22 eV above the valence-band top its energy is below zero, so it would form until it had pushed the Fermi level back.", "HSE06 often makes so wide a gap too narrow, by a few tenths of an eV or, in the widest, by over 2 eV, so levels may lie further from one edge or both than is given, and one just inside the true gap may be missed. The edges' error also passes into the formation energies of charged states, and of those with a shallow or localised carrier.", "The chemical potentials rest on energies at 0 K in r²SCAN, by our DFT code, of the elements, the host and any competing phases, each relaxed within its symmetry and searched for lower magnetic states in small cells. Those phases were picked from lists of known and predicted crystals by earlier calculations and learned potentials' estimates, so one may have been missed. Unmeasured cells that seem to be only the host with a little of the guest weren't counted.", "The potentials depend on a compound of which our lists have no measured structure. If it isn't really so stable, the defect would usually cost less.", "Only the nearest neighbours are listed, so longer bonds may be left out."], "on HSE06": ["Our DFT code then relaxed the perfect cell and three of the defect's structures in HSE06, on the same lattice. The perfect cell's atoms moved by up to 0.01 Å, which gained 0.00 eV, and the defect's structures were given the same moves beforehand. The valence-band top and the gap of 2.40 eV are HSE06's by our DFT code for the crystal's own cell, whose atoms were relaxed likewise, but on a k-mesh and with its symmetry kept. That hardly changed the gap.", "At each structure's end our DFT code searched for a lower electronic state, with the net spin free. The atoms were held in that search, so it can miss a state that is lower only once they have moved. For the states that count it found none more than 0.03 eV lower.", "With r²SCAN, VASP also relaxed the states that are stable or nearly so in a larger supercell, of 96 atoms whose images lie 13.7 Å apart, and corrected them likewise. That changed their energies by −0.01 eV at +2, +0.01 eV at +1 and +0.10 eV at 0. HSE06 wasn't run in that cell, and its energies at those charges are given the same changes. Any other charge takes the change of the nearest one that was repeated.", "As the Fermi level rises through the gap, the defect's charge goes from +2 to +1, then 0. (+2/+1) lies 1.91 eV above the valence-band top and 0.49 eV below the conduction-band bottom. (+1/0) lies 1.99 eV above the valence-band top and 0.42 eV below the conduction-band bottom. No negative state was found to be stable in the gap.", "Counting from the valence-band top, the study from r²SCAN's energies, in the same gap, has (+2/0) at 1.98 eV.", "At a charge of +2, it has 3 Al at 2.71 Å and 1 In at 2.90 Å, where P had 3 Al at 2.38 Å and 1 In at 2.52 Å. At a charge of +1, with one unpaired electron and 37% of the atoms' spin on five Al, one In and one Br, it has 3 Al at 2.65 to 2.78 Å and 1 In at 2.93 Å, where P had 3 Al at 2.38 Å and 1 In at 2.52 Å. At a charge of 0, it has 2 Al at 2.45 Å and 1 In at 2.94 Å, where P had 3 Al at 2.38 Å and 1 In at 2.52 Å (of which 1 Al is now 3.20 Å away), and lies 0.9 Å off the site, and one In atom has moved 0.8 Å off its site.", "The defect's own relaxation in HSE06 gained 0.01 eV at +2, 0.01 eV at +1 and 0.01 eV at 0. At a charge of +1 a carrier has a wide orbital, which in so small a cell gains up to 0.13 eV too much by exchange with itself, so it may be bound that much less.", "The following capture's numbers are only for information, and aren't settled, since a carrier has a wide orbital, which so small a cell confines. At a charge of +1 the defect can capture a hole from the valence-band top, which frees 1.91 eV. The atoms then move, by 1.0 amu^½ Å in mass-weighted distance, and give 0.10 eV to phonons, so the emission peaks at 1.81 eV. Of that relaxation, 0.04 eV is the correction for the cell's size, mostly for the ions' polarisation beyond it. The motion and its forces are only those within the cell. They relax too little within the cell for the phonons' energy to be told from noise, but by a classical estimate the band is 0.17 eV wide at half its height at 300 K. As it came, that energy is 34 meV, for a Huang–Rhys factor of 3.0, which is only for information. The two states' parabolas cross 8.2 eV up, which is the classical barrier to capture without light. Any error in HSE06's gap passes into these energies.", "No run was made at a negative charge, since the search stops where PBEsol shows no level of the defect's own for more electrons, so such a state isn't ruled out.", "The charge +1 is stable by only 0.04 eV, which is within this method's error, so it may not be stable at all. HSE06 often makes so wide a gap too narrow, by a few tenths of an eV or, in the widest, by over 2 eV, so levels may lie further from one edge or both than is given, and one just inside the true gap may be missed.", "Only the nearest neighbours are listed, so longer bonds may be left out."], "on DD-RSH-CAM": ["Our DFT code then relaxed the perfect cell and three of the defect's structures in DD-RSH-CAM, on the same lattice. The perfect cell's atoms hardly moved. The valence-band top and the gap of 2.55 eV are DD-RSH-CAM's by our DFT code for the crystal's own cell, whose atoms were relaxed likewise, but on a k-mesh and with its symmetry kept. That hardly changed the gap. DD-RSH-CAM's share of exact exchange falls from 100% at short range to 13% at long range, which is the inverse of the crystal's electronic permittivity, and is half way between at 0.4 Å.", "At each structure's end our DFT code searched for a lower electronic state, with the net spin free. The atoms were held in that search, so it can miss a state that is lower only once they have moved. For the states that count it found none more than 0.03 eV lower.", "With r²SCAN, VASP also relaxed the states that are stable or nearly so in a larger supercell, of 96 atoms whose images lie 13.7 Å apart, and corrected them likewise. That changed their energies by −0.01 eV at +2, +0.01 eV at +1 and +0.10 eV at 0. DD-RSH-CAM wasn't run in that cell, and its energies at those charges are given the same changes. Any other charge takes the change of the nearest one that was repeated.", "Its levels in DD-RSH-CAM aren't settled, since at a charge of +1 a carrier has a wide orbital, which in so small a cell gains up to 0.2 eV too much by exchange with itself.", "Counting from the valence-band top, the study from r²SCAN's energies, in HSE06's gap of 2.4 eV, has (+2/0) at 1.98 eV. That puts (+2/0) 0.43 eV below HSE06's conduction-band bottom.", "These further numbers aren't settled. By DD-RSH-CAM's own states, at +2, +1 and 0, (+2/+1) lies 0.58 eV below the conduction-band bottom, and (+1/0) lies 0.46 eV below the conduction-band bottom. The energy of so spread an electron depends on the cell. At its one k-point, the perfect crystal's lowest empty level lies 0.43 eV above the conduction-band bottom, and the electron gains up to 0.23 eV by exchange with itself."]}, "run_times": ["HSE06 single point, with a search for lower states, in our DFT code, 2 runs (48 atoms): 54 s each on 8 vCPUs (AMD EPYC, Intel Xeon).", "HSE06 relaxation, with a search for lower states, in our DFT code, 4 runs (48 atoms): 34 to 373 s each on 8 vCPUs (AMD EPYC, Intel Xeon).", "HSE06 band edges of the host in our DFT code, 2 runs (8 atoms): 5 to 9 s each on 16 vCPUs (AMD EPYC).", "HSE06 relaxation of the host's own cell in our DFT code (8 atoms): 13 s on 8 vCPUs (AMD EPYC).", "DD-RSH-CAM single point, with a search for lower states, in our DFT code (48 atoms): 67 s on 8 vCPUs (AMD EPYC).", "DD-RSH-CAM relaxation, with a search for lower states, in our DFT code, 4 runs (48 atoms): 33 to 593 s each on 8 vCPUs (AMD EPYC, Intel Xeon).", "DD-RSH-CAM band edges of the host in our DFT code, 2 runs (8 atoms): 6 to 10 s each on 16 vCPUs (AMD EPYC).", "DD-RSH-CAM relaxation of the host's own cell in our DFT code (8 atoms): 36 s on 8 vCPUs (Intel Xeon).", "HSE06 single point of a reference in our DFT code, 2 runs (4 atoms): 9 s each on 8 vCPUs (AMD EPYC).", "r²SCAN single point, with a search for lower states, in our DFT code, 3 runs (48 atoms): 18 to 54 s each on 8 vCPUs (AMD EPYC, Intel Xeon).", "r²SCAN single point of a reference in our DFT code, 2 runs (4 atoms): 3 to 4 s each on 8 vCPUs (AMD EPYC, Intel Xeon)."]}